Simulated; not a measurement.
{"formula": "In2Se3", "space_group": "P6_1", "property": "surface energy and band edges", "of": {"face": "(1 0 -1 0)", "termination": "Se, with half a plane of Se at 0.21 Å, 2 In at 0.38 Å, half a plane of Se at 0.66 Å and Se at 2.16 Å beneath it as cut"}, "method": {"name": "r²SCAN+rVV10 on a slab, with HSE06 for the band edges that are marked so", "program": "dft", "known_error": "In our tests on ten faces, ionisation energies were on average 0.4 eV off in HSE06 and 0.8 in r²SCAN, and up to 1.1 and 1.7 too low (MgO), and seven faces' affinities 0.3 and 0.4 eV off on average, and up to 0.9 and 1.2; the surface energy is untested."}, "notes": ["The band edges are the crystal's own, and leave out the face's states in the gap.", "The cut isn't flat, but goes round some atoms.", "The cut breaks 4.3 In–Se (2.60 to 2.61 Å) bonds per nm², for the two new faces together.", "The slab is bare and stoichiometric. A learned potential (PET-OMat) chose its cut and starting positions, from which r²SCAN+rVV10 relaxed it, with its middle held. A reconstruction may have been missed.", "The remaining notes are on the crystal's structure and ground state.", "The gap in r²SCAN+rVV10 is typically 20 to 30% too narrow, by our tests."], "caution": "Some of these results are doubtful; see the notes after them.", "values": {"surface_energy_J_per_m2": 0.5, "ionisation_energy_eV": 5.73, "electron_affinity_eV": 4.23, "ionisation_energy_hse06_eV": 5.98, "electron_affinity_hse06_eV": 4.03, "gap_at_face_eV": 1.14, "filled_surface_states_above_valence_top_eV": 0.25, "empty_surface_states_below_conduction_bottom_eV": 0.12, "tensile_surface_stress_averaged_over_directions_N_per_m": 0.2, "outer_atoms_move_out_from_slab_middle_A": {"Se": -0.1}}, "measured": ["Measured on In2Se3 (α): electron affinity 3.6 eV (nanostructure, 57 nm thick nanosheet)."], "structure": {"cell": {"a": 7.192, "c": 19.346}, "sites": [["In", "6a", 0.0096, 0.3109, 0], ["In", "6a", 0.0167, 0.6717, 0.1389], ["Se", "6a", 0.0305, 0.6643, 0.3514], ["Se", "6a", 0.0418, 0.6946, 0.0029], ["Se", "6a", 0.0748, 0.346, 0.1462]], "relaxed_in": "r²SCAN+rVV10", "starting_structure": "a measured one from the Crystallography Open Database", "slab": {"atoms": 90, "thickness_A": 18.7, "surface_cell": {"a": 7.19, "b": 19.35, "gamma": 90.0}}}, "ground_state": {"method": "r²SCAN+rVV10", "program": "dft", "energy_above_hull_meV_per_atom": 0, "magnetic_order": "none"}, "notes_on_the_results": {"notes": ["The surface stress isn't converged with thickness: a thinner slab gives -0.1 N/m.", "Another cut of this face gives 0.49 J/m²."]}, "run_times": {"this_property": ["The learned potential PET-OMat, first guess at the structure, which DFT may not use (30 atoms): 12 s on 4 vCPUs (Intel Xeon).", "The learned potential PET-OMat, screening and relaxations of candidate slabs, 5 runs: from 2.0 min (at most 128 atoms, 1 face) to 5.6 min (at most 182 atoms, 1 face) on 16 vCPUs, summing to 19 min.", "r²SCAN+rVV10 single point, 24 runs: from 23 s (30 atoms, 28 k-points) to 6.8 min (180 atoms, 4 k-points, cell with vacuum) on 16 vCPUs (AMD EPYC), summing to 51 min.", "r²SCAN+rVV10 single point, 3 runs (30 atoms): from 31 s (18 k-points) to 48 s (24 k-points) on 4 vCPUs (AMD EPYC), summing to 2.0 min.", "r²SCAN+rVV10 single point (180 atoms, 12 k-points, cell with vacuum): 30 min on 32 vCPUs (Intel Xeon).", "r²SCAN+rVV10 relaxation in a fixed cell, 8 runs (cell with vacuum): from 63 s (60 atoms, 3 k-points, 7 steps) to 6.4 min (180 atoms, 2 k-points, 9 steps) on 16 vCPUs (AMD EPYC), summing to 24 min.", "r²SCAN+rVV10 single point with band energies, 4 runs: from 13 s (30 atoms, 32 k-points, bands at 1 k-point) to 9.5 min (150 atoms, 4 k-points, bands at 9 k-points, cell with vacuum) on 16 vCPUs (AMD EPYC), summing to 18 min.", "r²SCAN+rVV10 single point with band energies (180 atoms, 4 k-points, bands at 10 k-points, cell with vacuum): 8.8 min on 32 vCPUs (AMD EPYC).", "r²SCAN+rVV10 single point with band energies (30 atoms, 18 k-points, bands at 1 k-point): 32 s on 4 vCPUs (AMD EPYC).", "HSE06 single point (30 atoms, 18 k-points): 49 s on 32 vCPUs (AMD EPYC).", "HSE06 single point, 3 runs (cell with vacuum): from 14 min (60 atoms, 2 k-points) to 73 min (60 atoms, 3 k-points) on 32 vCPUs, summing to 1.8 h.", "HSE06 single point, out of memory (120 atoms, 2 k-points, cell with vacuum): 11 s on 16 vCPUs (AMD EPYC).", "Together these used 108 vCPU-hours.", "These runs were for 6 cuts of its faces together."]}}